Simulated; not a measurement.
{"formula": "Li2SrP2O7", "space_group": "R32", "property": "refractive index and optical absorption", "method": {"name": "r²SCAN by independent particles, moved to HSE06's gap, without excitons, local fields, phonons or spin–orbit coupling", "program": "dft", "known_error": "In our tests on 54 crystals with direct gaps over 1.2 eV, it missed the refractive index measured below the gap by 3% on average, while Abbe numbers were about a quarter too high, and absorption near the edge was often only half the measured."}, "notes": ["The onsets share the error of HSE06's gap. In our tests on 19 crystals other than halides to which it gave over 6 eV, HSE06 missed the measured gap, mostly an edge of absorption, by 0.65 eV on average, and was usually too narrow.", "Coordinates of k are in the reciprocal axes of the conventional cell.", "The remaining notes are on the crystal's structure and ground state.", "The gap in r²SCAN is typically 20 to 30% too narrow, by our tests."], "values": {"refractive_index_at_long_wavelengths": 1.51, "electronic_permittivity": 2.28, "refractive_index_at_589_nm": 1.52, "birefringence_at_long_wavelengths": 0.0, "birefringence_at_589_nm": 0.0, "abbe_number": 78, "onset_of_direct_absorption_at_1_per_μm_eV": 7.55, "onset_above_band_gap_eV": 0.73, "onset_of_direct_absorption_at_10_per_μm_eV": 8.68, "direct_absorption_at_589_nm_per_μm": 0, "efficiency_of_an_ideal_solar_cell_0.5_μm_thick_by_direct_absorption_percent": 0.0}, "structure": {"cell": {"a": 5.232, "c": 21.573}, "sites": [["Li", "6c", 0, 0, 0.2433], ["Sr", "3a", 0, 0, 0], ["P", "6c", 0, 0, 0.4263], ["O", "3b", 0, 0, 0.5], ["O", "18f", 0.0243, 0.2901, 0.4064]], "relaxed_in": "r²SCAN", "starting_structure": "a calculated one from the Alexandria database"}, "ground_state": {"method": "r²SCAN", "program": "dft", "energy_above_hull_meV_per_atom": 61, "magnetic_order": "none"}, "notes_on_the_results": {"notes": ["Every transition is moved up by 1.16 eV, which makes the least direct gap 6.86 eV, as in HSE06. The band gap in HSE06 is 6.82 eV, and without phonons nothing is absorbed between the two.", "The transition across r²SCAN's least direct gap, at a point near k = (0, 0, 0.2), is weak: its Kane energy 2|p|²/m is 0.07 eV, as a mean over polarisations (0.11 across c and 0.00 along c). The first transition at that point whose mean Kane energy is 1 eV or more lies 1.46 eV higher.", "Direct absorption that is under 1 per μm, but can still matter in a thick piece, begins at the least direct gap of 6.86 eV.", "Some polarisation reaches 1 per μm at 7.45 eV, and at 7.91 eV all of them do, a spread of 0.46 eV. By axis, it is first reached at 7.45 eV across c and 7.91 eV along c.", "Up to 14 eV, the mean ε₂, smoothed by 0.1 eV, has peaks of 3.6 at 11.7 eV, 2.8 at 12.6 eV and 2.1 at 13.3 eV."]}, "run_times": {"this_property": ["HSE06 single point with band energies (12 atoms, 36 k-points, bands at 4 k-points): 25 s on 16 vCPUs (Intel Xeon).", "r²SCAN single point with independent-particle optics (12 atoms, 108 k-points, 79 bands, k·p interpolation between the k-points): 49 s on 4 vCPUs (Intel Xeon).", "r²SCAN single point with independent-particle optics (12 atoms, 108 k-points, 1 k-point for the optics, 31 empty bands): 19 s on 4 vCPUs (Intel Xeon).", "Together these used 11 vCPU-minutes."]}}